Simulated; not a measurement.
{"formula": "Sc5Pt6Sn", "space_group": "Immm", "property": "plasma frequency and Fermi velocity", "method": {"name": "r²SCAN", "program": "The DFT code and BoltzTraP2 26.3.1", "known_error": "In our tests on 28 metals, its plasma frequencies missed the measured ones by 13% in the median and were mostly too high, most of all in the magnets Fe and FeSn, at 1.7 and 2.6 times the measured."}, "notes": ["BoltzTraP2 interpolated the bands from 3112 irreducible k-points. The sums over the Fermi surface are at 300 K, without spin–orbit coupling. The plasma frequency is Drude's, unscreened. All electrons are taken to have one mean free path λ, which isn't calculated. Correlations that make electrons heavier are left out."], "structure": {"cell": {"a": 4.612, "b": 6.669, "c": 13.882}, "sites": [["Sc", "2a", 0, 0, 0], ["Sc", "4i", 0, 0, 0.3397], ["Sc", "4j", 0.5, 0, 0.1688], ["Pt", "4h", 0, 0.2729, 0.5], ["Pt", "8l", 0, 0.2418, 0.1739], ["Sn", "2d", 0.5, 0, 0.5]], "relaxed_in": "r²SCAN", "starting_structure": "a calculated one from the Alexandria database"}, "values": {"plasma_frequency_eV": 4.39, "rms_fermi_velocity_1e5_m_per_s": 5.24, "resistivity_times_mean_free_path_1e-16_ohm_m2": 14.1, "lowest_plasma_frequency_eV": 3.6, "highest_plasma_frequency_eV": 5.58, "resistivity_times_mean_free_path_along_best_axis_1e-16_ohm_m2": 9.58, "resistivity_times_mean_free_path_along_worst_axis_1e-16_ohm_m2": 18.7}, "ground_state": {"method": "r²SCAN", "program": "dft", "energy_above_hull_meV_per_atom": 45, "magnetic_order": "none"}, "notes_on_the_results": {"notes": ["The plasma frequency is 5.58 eV along b, 3.71 along a and 3.60 along c, with a root mean square of 4.39. On their own k-mesh, these sums have 0.48 states per eV and atom at the Fermi level.", "The resistivity times λ is 9.58 × 10⁻¹⁶ Ω m² along b, 18.3 along a and 18.7 along c, with a harmonic mean of 14.1."]}, "run_times": {"this_property": ["r²SCAN single point with band energies, 12 runs (12 atoms, 192 k-points): from 9 s (bands at 66 k-points) to 43 s (bands at 1,038 k-points) on 16 vCPUs (AMD EPYC), summing to 5.1 min.", "BoltzTraP2, band interpolation and Boltzmann transport, 5 runs (12 atoms): from 4 s (6 bands, 66 irreducible k-points) to 65 s (7 bands, 3,112 irreducible k-points) on 4 vCPUs (AMD EPYC), summing to 90 s.", "Together these used 87 vCPU-minutes."]}}